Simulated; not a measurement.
{"formula": "NiWO4", "space_group": "P2/c", "property": "a magnetic insulator's quasiparticle gap, and each spin's band edges", "method": {"name": "spin-polarised G₀W₀, starting from the crystal as relaxed in r²SCAN+U (U = 2.4 eV on Ni and 3 eV on W)", "program": "VASP 6.6.1; our DFT code", "settings": {"start": "r²SCAN"}, "as_run": ["G₀W₀ from r²SCAN, by VASP, on its structure and magnetic order from r²SCAN+U, with the screening's full dependence on frequency and without spin–orbit coupling or phonons. The d orbitals of Ni are filled as in the ground state, but neither r²SCAN nor G₀W₀ has a U.", "The shifts are those of like states in self-consistent r²SCAN+U, at the edges' k-points and others near them in energy. That run has a U of 4 eV, starts from the collinear filling of the d orbitals, and tries no other."], "by_quantity": ["band gap, least direct gap: G₀W₀ from r²SCAN", "band gap: G₀W₀ from r²SCAN with spin–orbit coupling"], "spin_orbit_shift_from": {"band gap": "r²SCAN+U"}, "in_general": "One step of many-body perturbation theory corrects each spin's band edges, in the ground state's magnetic order. Multiplets and phonons are left out, as is spin–orbit coupling unless named. Against 15 magnets' measured, mostly optical gaps, G₀W₀ from r²SCAN missed by 0.35 eV on average. From HSE06 it was near for Mn²⁺, and otherwise 0.8–1.8 eV too wide. In one more, nearly gapless in r²SCAN, both were far too narrow. VASP calculates every self-energy. Our own scripts extrapolate its results in mesh and basis, carry the basis's effect from state to state by a fit, interpolate between k-points, and add spin–orbit shifts from r²SCAN+U, or else PBEsol+U.", "caveats": ["In our tests from r²SCAN on three crystals with straight Ni–O–Ni or Ni–F–Ni links, finding the basis's effect with parallel spins left the gap 0.2 to 0.35 eV too narrow.", "In tests on several magnets, a second GW code with other pseudopotentials gave gaps up to 0.6 eV wider or narrower, which the stated numerical error doesn't cover."]}, "notes": ["G₀W₀ from r²SCAN, by VASP, on its structure and magnetic order from r²SCAN+U, with the screening's full dependence on frequency and without spin–orbit coupling or phonons. The d orbitals of Ni are filled as in the ground state, but neither r²SCAN nor G₀W₀ has a U.", "In our tests from r²SCAN on three crystals with straight Ni–O–Ni or Ni–F–Ni links, finding the basis's effect with parallel spins left the gap 0.2 to 0.35 eV too narrow."], "caution": "Some of these results are doubtful; see the notes after them.", "values": {"band_gap_by_G₀W₀_from_r²SCAN_in_eV": 3.48, "least_direct_gap_within_one_spin_by_G₀W₀_from_r²SCAN_in_eV": 3.56, "splitting_of_the_conduction_edge_between_the_spins_by_G₀W₀_from_r²SCAN_in_eV": 0, "splitting_of_the_valence_edge_between_the_spins_by_G₀W₀_from_r²SCAN_in_eV": 0, "edges_in_opposite_spins_by_G₀W₀_from_r²SCAN": false, "band_gap_of_the_r²SCAN_run_from_which_G₀W₀_starts_in_eV": 2.23, "margin_from_the_conduction_edge_up_to_the_lowest_empty_d_level_by_G₀W₀_from_r²SCAN_in_eV": 0, "band_gap_by_G₀W₀_from_r²SCAN_with_spin–orbit_coupling_in_eV": 3.44, "splitting_of_the_conduction_edge_between_the_spins_by_G₀W₀_from_r²SCAN_with_spin–orbit_coupling_in_eV": 0, "margin_from_the_conduction_edge_up_to_the_lowest_empty_d_level_by_G₀W₀_from_r²SCAN_with_spin–orbit_coupling_in_eV": 0}, "structure": {"cell": {"a": 4.611, "b": 5.674, "c": 4.918, "beta": 89.97}, "sites": [["Ni", "2e", 0, 0.1581, 0.25], ["W", "2f", 0.5, 0.6799, 0.25], ["O", "4g", 0.2421, 0.1227, 0.5967], ["O", "4g", 0.2809, 0.392, 0.068]], "relaxed_in": "r²SCAN+U (U = 2.4 eV on Ni and 3 eV on W)", "starting_structure": "a measured one from the Crystallography Open Database"}, "notes_on_the_results": {"notes": ["Band gap by G₀W₀: 3.48 eV, indirect. The least direct gap is 3.56 eV. That is in the zone of the magnetic cell, which is twice as large as the crystal's primitive cell and folds its bands.", "By their charge within the atoms' spheres, at the nearest k-points that were calculated, the states at the top are 63% Ni d and 28% O p, and those at the bottom 43% Ni d and 35% W d. In these runs r²SCAN's own gap is 2.23 eV, and these two states lie 2.33 eV apart in it. The electrons' permittivity ε∞, in the RPA on r²SCAN's orbitals, is 5.6 on the finest mesh. The quasiparticles' weights Z are 0.68 at the top and 0.72 at the bottom.", "Convergence: meshes of 8 and 12 k-points, with the screening and the empty bands cut off at 100 eV, put the two edge states 3.85 eV apart. Extrapolating the mesh changes that by +0.01 eV, and extrapolating the basis by −0.38 eV. These steps are numerical, and only their sum is G₀W₀'s gap. The basis's effect was found on a coarse mesh, in the chemical cell with parallel spins, with cutoffs of up to 400 eV, and carried to these states by a fit on their orbitals. The gap's numerical error is about ±0.18 eV, mostly from the basis.", "With spin–orbit coupling and the spins along c, the gap is 3.44 eV. The shifts are those of like states in self-consistent r²SCAN+U, at the edges' k-points and others near them in energy. That run has a U of 4 eV, starts from the collinear filling of the d orbitals, and tries no other."], "on_the_method": {"caveats": ["Its least direct gap is in the zone of its magnetic cell, which is larger than the crystal's primitive cell and folds its bands, so an indirect gap can appear direct.", "The gap's numerical error is about ±0.18 eV, mostly from the basis."], "uncertainty_of_the_calculation": {"band gap": "0.18 eV"}}}, "run_times": {"this_calculation": ["Our DFT code, r²SCAN+U single point with band energies (24 atoms, 150 k-points, bands at 4 k-points, spin-polarised): 20 s on 16 vCPUs (AMD EPYC)."]}}